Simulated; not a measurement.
{"formula": "BN", "space_group": "F-43m", "property": "relaxed structure and ground state", "method": {"name": "LAK", "program": "VASP 6.6.1", "in_general": "The crystal is relaxed with density functional theory in VASP, a plane-wave PAW code, using LAK, a meta-GGA functional, with spin. DFT starts from a learned potential's guess (PET-MAD or PET-OMat) where that lies near the starting structure, and from the starting structure too where the guess goes far. A few collinear magnetic orders are tried wherever a moment survives, and the relaxation keeps the starting symmetry unless such an order lowers it. All this is at 0 K, for perfectly ordered crystals, without zero-point energy, spin–orbit coupling, a Hubbard U or long-range dispersion forces. VASP gives the energies, forces and stresses, and our own optimiser moves the atoms and the cell, with the stress corrected for the finite cutoff."}, "values": {"volume_Å3_per_atom": 5.96, "density_g_per_cm3": 3.46, "formation_energy_eV_per_atom": -1.216, "band_gap_eV": 5.5, "least_direct_gap_eV": 9.72, "magnetic_order": "none"}, "structure": {"cell": {"a": 3.625}, "sites": [["B", "4a", 0, 0, 0], ["N", "4c", 0.25, 0.25, 0.25]], "relaxed_in": "LAK", "starting_structure": "a measured one from the Crystallography Open Database", "before_relaxation": {"space_group": "F-43m", "cell": {"a": 3.615}, "sites": [["B", "4a", 0, 0, 0], ["N", "4c", 0.25, 0.25, 0.25]]}}, "measured": ["Measured at an unlisted temperature: a = 3.615 Å (Wyckoff, Crystal Structures, volume 1, 1963; COD 9008834). That crystal was made under high pressure. The relaxed volume is 0.8% larger."], "notes_on_the_results": {"notes": ["Relaxed BN: space group F-43m, 2 atoms in the primitive cell, 5.96 Å³ per atom, 3.46 g/cm³", "Neighbours: B has 4 N at 1.57 Å. N has 4 B at 1.57 Å.", "Formation energy: −1.216 eV per atom, from α-rhombohedral B (space group R-3m) and N₂ molecules.", "Magnetism: no moments survive from a start with parallel spins.", "Band gap (LAK): 5.50 eV, indirect, from Γ to X. The least direct gap is 9.72 eV, at Γ."]}, "run_times": {"this_calculation": ["VASP, LAK single point, 2 runs (2 atoms): 8 s (12×12×12 k-mesh) and 9 s (7×7×7 k-mesh, spin-polarised, light settings) on 4 vCPUs (AMD EPYC).", "The learned potential PET-OMat, finite-difference Hessian to precondition DFT's relaxation (2 atoms): 6 s on 4 vCPUs (AMD EPYC).", "VASP, LAK relaxation (2 atoms, 7×7×7 k-mesh, 3 steps): 16 s on 4 vCPUs (AMD EPYC).", "VASP, LAK single point with band energies (2 atoms, 9×9×9 k-mesh, bands at 150 k-points): 23 s on 4 vCPUs (AMD EPYC).", "Together these used 4.1 vCPU-minutes."]}}